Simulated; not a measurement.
{"formula": "YMg3Co8", "space_group": "R3m", "property": "Bader charges", "method": {"name": "r²SCAN, with Bader's analysis of the density", "program": "our DFT code", "known_error": "In our tests on over 100 crystals, our DFT code's and VASP's mean charges of an element differed by 0.01 e in the median, and by about 0.3 e at most, in perchlorates, where our DFT code's match a calculation with all the electrons."}, "notes": ["A Bader charge is not an oxidation state: in a salt it's usually smaller, and in an alloy it also counts how the atoms share the space.", "Our own script averages the atoms' charges, and gives any maximum of the density on a bond between two like atoms of a non-metal or metalloid to those atoms.", "Electrons between the atoms, as in an electride, count as an atom's unless the density has a maximum there.", "The remaining notes are on the crystal's structure and ground state.", "r²SCAN puts the magnetic metals Cr, Fe and Co too low in energy beside many of their compounds, so one that has been made can seem unstable, most of all where that element is among its competing phases.", "r²SCAN can give a metal moments that are too large, or that the real one lacks, and can choose the wrong order."], "structure": {"cell": {"a": 4.908, "c": 23.99}, "sites": [["Y", "3a", 0, 0, 0], ["Mg", "3a", 0, 0, 0.1287], ["Mg", "3a", 0, 0, 0.4995], ["Mg", "3a", 0, 0, 0.6207], ["Co", "3a", 0, 0, 0.312], ["Co", "3a", 0, 0, 0.8139], ["Co", "9b", 0.1655, 0.8345, 0.3982], ["Co", "9b", 0.1685, 0.8315, 0.8946]], "relaxed_in": "r²SCAN", "starting_structure": "a calculated one from the Alexandria database"}, "values": {"mean_charges_e": {"Y": 1.49, "Mg": 1.56, "Co": -0.77}, "mean_basin_volumes_Å3": {"Y": 14.2, "Mg": 5.8, "Co": 16.9}}, "ground_state": {"method": "r²SCAN", "program": "our DFT code", "energy_above_hull_meV_per_atom": 28, "magnetic_order": "ferromagnetic"}, "run_times": {"this_property": ["Our DFT code, r²SCAN single point with Bader charges (12 atoms, 500 k-points, spin-polarised): 59 s on 16 vCPUs (AMD EPYC)."]}}